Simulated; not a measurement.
{"formula": "SrAgSeF", "space_group": "P4/nmm", "property": "lattice thermal conductivity", "of": {"temperature_K": 600}, "method": {"name": "the phonons' Boltzmann equation with three-phonon, four-phonon and isotope scattering, and wave-like tunnelling between branches, on forces from r²SCAN", "program": "The DFT code, phono3py 4.13 and FourPhonon 1.3, with our own scripts for the force constants", "known_error": "In our tests near 300 K, some in PBEsol, crystals that were too anharmonic for this method or had imaginary modes came out at 0.3 to 4 times the measured value."}, "notes": ["The crystal is taken as perfectly ordered, and any mixing of its elements on one kind of site, as in a solid solution, would usually lower the conductivity, and greatly if their masses differ widely.", "Wavevectors q are in the reciprocal axes of the conventional cell.", "The remaining notes are on the crystal's structure and ground state.", "r²SCAN puts Cu's and Ag's filled d levels too high, so such a compound's gap is typically 0.6 to 1.1 eV too narrow, and can close."], "caution": "Some of these results are doubtful; see the notes after them.", "structure": {"origin_choice": 2, "cell": {"a": 4.159, "c": 9.329}, "sites": [["Ag", "2a", 0.75, 0.25, 0], ["Sr", "2c", 0.25, 0.25, 0.3523], ["Se", "2c", 0.25, 0.25, 0.8025], ["F", "2b", 0.75, 0.25, 0.5]], "relaxed_in": "r²SCAN", "starting_structure": "a calculated one, made by putting other elements into a structure from the Materials Project or the Crystallography Open Database and relaxing it with the learned potential PET-OMat"}, "values": {"conductivity_W_per_m_K": null}, "ground_state": {"method": "r²SCAN", "program": "dft", "energy_above_hull_meV_per_atom": 0, "magnetic_order": "none"}, "notes_on_the_results": {"notes": ["The conductivity isn't settled, since in displacements as large as thermal motion's at 600 K the cubic forces are 33.5% of the harmonic ones, and we trust force constants of the lattice at rest only up to 30%. The fitted force constants give no imaginary phonon.", "Its phonons' widths are on average 17.8% of their frequencies, counting none as over 100%, where we trust this perturbation theory only up to 8%. Without four-phonon scattering, whose calculated rates are unsure once they are so high, the mean width would be 9.8%. The solution itself came to 0.61 W/(m K), as a mean over directions. That and the figures below may be far off, and count as no values. In our tests, crystals that were too anharmonic mostly came out at 0.4 to 0.9 times their measured conductivities, but CuI at 4 times. The force constants were fitted to the forces in 90 randomly displaced supercells, with Born charges found by perturbation theory with r²SCAN.", "By direction, the solution came to 0.74 W/(m K) in the plane of a and b, and 0.35 along c.", "The heat capacity is 2.03 MJ/(m³ K). In displacements as large as classical thermal motion's, the cubic forces are 34% of the harmonic ones. The strongest bonds set that figure, which says little of a loosely held atom. Over all the modes, most of which carry little heat, the phonons' widths are on average 17.8% of their frequencies, and would be 9.8% without four-phonon scattering. Four-phonon collisions make 33% of the scattering of those that carry the heat.", "Half of the heat is carried by phonons below 87 cm⁻¹, and nine tenths below 278, in a spectrum that reaches 365. Half is carried by free paths of over 1.1 nm, in modes that hold 5.6% of the heat capacity. Half is carried by phonons that are faster than 1.7 km/s, and half by those that live longer than 0.56 ps. These medians follow whichever modes still carry the heat, so more scattering can raise them. Those figures are of the mean over directions. In the worst one, half of the heat is carried by modes that hold 0.09% of the heat capacity, and the carriers' velocities have a median component that way of 2.1 km/s, and their lifetimes a median of 3.8 ps. In the best, those are 4.8%, 1.3 km/s and 0.47 ps.", "By frequency, in steps of 50 cm⁻¹ from zero, the shares of the heat are 38, 20, 13, 2, 12, 10 and 6%. By branch, counted from the lowest at each wavevector, the first 6 carry 12, 16, 12, 2, 3 and 2%, and the other 18 together 53%.", "These are the 8 modes with the largest shares of the heat on this mesh of 1,183 wavevectors, each with its number of equivalent wavevectors, its frequency, speed and lifetime, and their joint share: branch 3 at q = (0, 0, 1/7), ×2, 18 cm⁻¹, 3.4 km/s, 21 ps, 3.9%; branch 1 at q = (1/13, 0, 1/7), ×8, 15 cm⁻¹, 1.9 km/s, 14 ps, 3.1%; branch 3 at q = (1/13, 0, 0), ×4, 25 cm⁻¹, 3.7 km/s, 4.5 ps, 2.5%; branch 2 at q = (1/13, 0, 0), ×4, 14 cm⁻¹, 2.3 km/s, 8.8 ps, 2.0%; branch 1 at q = (1/13, 0, 0), ×4, 13 cm⁻¹, 2.0 km/s, 8.1 ps, 1.4%; branch 24 at q = (1/13, 0, 1/7), ×8, 322 cm⁻¹, 8.7 km/s, 0.40 ps, 1.3%; branch 1 at q = (1/13, 1/13, 1/7), ×8, 20 cm⁻¹, 2.0 km/s, 5.2 ps, 1.3%; branch 3 at q = (1/13, 0, 1/7), ×8, 31 cm⁻¹, 3.1 km/s, 1.9 ps, 1.2%. The modes nearest Γ also stand for the longer waves that the mesh misses, so their shares, and those of the lowest frequencies, depend on the mesh. The four-phonon rates are sampled at random, so the lifetime and share of a mode that is scattered mostly that way can be far off.", "It would be 43% higher without four-phonon scattering, the same with one isotope of each element, and 1% lower by relaxation times, which treat every collision as resisting the flow. Tunnelling between modes gives 32% of it, or 0.19 W/(m K), which is left out of the shares of the heat above. Our own correction for the longest sound waves, which phono3py's mesh samples poorly, gives 5% of the conductivity. In grains of 100 nm, whose walls scatter every phonon, it is 0.59 W/(m K), or 97% as much. That includes 0.19 W/(m K) of tunnelling, which was calculated again with the walls' scattering added to the modes' widths. Of the heat in those grains, tunnelling aside, half is carried below 91 cm⁻¹ and nine tenths below 281, and the lowest three branches carry 37%. With tunnelling, the conductivity within such a grain is 0.72 W/(m K) along a, 0.72 along b and 0.32 along c. Tunnelling isn't calculated again for the mean values without four-phonon scattering and with one isotope of each element, but is held at 0.19 W/(m K).", "By the fitted force constants, the lowest optical mode at Γ is 43 cm⁻¹, moving the atoms mostly perpendicular to c, with 62% of its kinetic energy on Ag and 25% on Sr; and the lowest mode of the waves that double the cell, at Z, is 28 cm⁻¹, moving the atoms mostly perpendicular to c, with 90% of its kinetic energy on Ag. Under 40 cm⁻¹ the fit can be off by tens of cm⁻¹, and can hide a weak instability. A mode can be low because its atoms are heavy, so these shares needn't show which atom is held most loosely.", "At 600 K its phonons are strongly damped. Heat then also shifts their frequencies, which is left out, and can change the value by a third or more.", "A separate calculation of its harmonic spectrum, by frozen waves, found no imaginary mode at its own wavevectors."]}, "run_times": {"this_property": ["Drawing of randomly displaced supercells: 1 s on 4 vCPUs (AMD EPYC).", "r²SCAN single point, 84 runs: from 19 s (24 atoms, 12 k-points) to 61 s (40 atoms, 2×2×2 k-mesh) on 4 vCPUs (AMD EPYC), summing to 48 min.", "r²SCAN single point, 10 runs: from 14 s (40 atoms, 12 k-points) to 31 s (40 atoms, 3×3×3 k-mesh) on 16 vCPUs (AMD EPYC), summing to 3.0 min.", "r²SCAN DFPT permittivity and Born charges with their ground state (8 atoms, 100 k-points, further k-points of its own for the field's response): 81 s on 4 vCPUs (AMD EPYC).", "phono3py and FourPhonon, phonon Boltzmann transport with three-phonon scattering and randomly sampled four-phonon processes, after a fit of force constants to given forces (8 atoms, 1,183 three-phonon q-points): 2.2 min on 16 vCPUs (Intel Xeon).", "Together these used 4.7 vCPU-hours."]}}